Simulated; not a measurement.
{"formula": "Cr2AlC", "space_group": "R3m", "property": "magnetocrystalline anisotropy and orbital moments", "method": {"name": "r²SCAN with spin–orbit coupling, in the projected form, by second variation, summed by tetrahedra, without the spins' canting", "program": "dft", "known_error": "On 20 ferromagnetic metals in our tests, given their measured structures and orders, it had the measured easy direction for 16 and the anisotropy constant within a factor of two for 10, but another order can reverse its sign. r²SCAN has no unique form for spins that can tilt. On 60 random magnets with small cells, in the DFT code but with smearing, older PAW data and coarser k-meshes, the spin–orbit part in its multicollinear form, which we trust less, differed from the projected form's by a median of 21%, and had the other sign for 6."}, "notes": ["The anisotropy is for 0 K, and includes the dipolar energy. We haven't tested the orbital moments against measurements.", "The remaining notes are on the crystal's structure and ground state.", "r²SCAN puts the magnetic metals Cr, Fe and Co too low in energy beside many of their compounds, so one that has been made can seem unstable, most of all where that element is among its competing phases.", "r²SCAN can give a metal moments that are too large, or that the real one lacks, and can choose the wrong order."], "caution": "The crystal's structure or ground state is in some doubt; see the notes after the results.", "values": {"anisotropy_constant_MJ_per_m3": 0.11, "anisotropy_energy_meV_per_magnetic_atom": 0.015, "easy_axis": "[1 0.50 −0.19]", "hard_axis": "b", "direction_is_clear_of_the_k_point_error": true, "orbital_moments_μB": {"spins along [1 0.50 −0.19]": {"Cr1": 0.004, "Cr2": 0.004}, "spins along [1 0.50 0.08]": {"Cr1": -0.004, "Cr2": -0.003}}}, "structure": {"cell": {"a": 2.847, "c": 19.235}, "sites": [["Cr", "3a", 0, 0, 0], ["Cr", "3a", 0, 0, 0.2192], ["Al", "3a", 0, 0, 0.4424], ["C", "3a", 0, 0, 0.6099]], "relaxed_in": "r²SCAN", "starting_structure": "a calculated one from the Alexandria database"}, "ground_state": {"method": "r²SCAN", "program": "dft", "energy_above_hull_meV_per_atom": 18, "magnetic_order": "antiferromagnetic"}, "notes_on_the_results": {"notes": ["In the calculated order, spins are opposed in 2/3 of the Cr1–Cr2 pairs at 2.74 Å and in 2/3 of the Cr1–Cr1 pairs at 2.85 Å. An element's sites are numbered as they come in the structure. The real crystal's pattern can be another.", "Spin–orbit coupling is added to the collinear state by second variation. In r²SCAN the spin moments within atomic spheres are Cr1 ±1.29, Cr2 ±1.32, C ±0.09 μB.", "The easiest direction is [1 0.50 −0.19]. Spins along [1 0.50 0.08] cost 0.0149 meV per magnetic atom more, and along b, the hardest, 0.0421. The barrier between the first two is K = 0.106 MJ/m³, to within about 0.003 from the k-points and how they are summed. The order has less symmetry than the crystal, and this is for the domain whose spins are reversed by the shortest step along [110] and kept by that along b.", "In meV per magnetic atom, the energy along [1 0.50 0.08] less that along [1 0.50 −0.19] is made of +0.0167 from spin–orbit coupling in second variation with smearing, +0.0004 from removing the smearing and −0.0022 from the dipolar fields between the atoms (without a sample's shape). Half the change in each element's spin–orbit energy is Cr +0.0168, Al −0.0004, C +0.0000. That splits what two elements cause together equally between them, and would add up to the first part if second order were exact.", "Orbital moments are means over a site's atoms, projected on orthogonalised (Löwdin) atomic orbitals, in second variation, and positive where parallel to the atom's spin.", "The dipolar part is summed over the spin density of the run without spin–orbit coupling. It leaves out each atom's field on itself, taking an atom to be all the points that lie nearest to it. With touching spheres as the atoms, it would be +0.0001 meV per magnetic atom, in place of −0.0022.", "In its projected form, r²SCAN sees the spin density only along the direction that is being tested, so a tilt of the spins away from that direction has no exchange field. Symmetry lets the spins cant when they lie along some of these directions. The projected form leaves out the energy of that canting, which can exceed the whole anisotropy, and reverse its sign.", "The finest k-mesh has 3,456 points. The directions' energies are summed on it by tetrahedra, which have no smearing but converge more slowly with the k-mesh. The density, the spin and orbital moments and the elements' shares have a Gaussian smearing of 0.1 eV. The PAW data and the cutoff, of 528 eV, are the defaults of the DFT code.", "The remaining notes are on the crystal's structure and ground state.", "The crystal lies 18 meV per atom above another structure of this formula, one from the Materials Project in space group P6_3/mmc.", "In its magnetic order, a distortion strains the crystal by up to 0.8% and shifts atoms by up to 0.03 Å, which is averaged out in the structure that is given."]}, "run_times": {"this_property": ["r²SCAN single point (8 atoms, 432 k-points, spin-polarised): 41 s on 4 vCPUs (Intel Xeon).", "NumPy and SciPy, dipolar sum over the spin density: 4 s on 4 vCPUs (Intel Xeon).", "r²SCAN single point with force-theorem magnetic anisotropy, continued from the converged state (8 atoms, 432 k-points, 3,456-point k-mesh for the non-self-consistent bands, spin-polarised): 11 min on 4 vCPUs (Intel Xeon).", "Together these used 46 vCPU-minutes."]}}